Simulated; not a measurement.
{"formula": "Tl3AgMo2O8", "space_group": "P-3m1", "property": "band gap", "method": {"name": "HSE06, without phonons or spin–orbit coupling, but for the values that name the coupling", "program": "dft"}, "notes": ["The change that spin–orbit coupling makes to the gap is from HSE06 made self-consistent with it."], "values": {"band_gap_eV": 4.19, "gap_type": "indirect", "valence_top_at": "Γ", "conduction_bottom_at": "H", "least_direct_gap_eV": 4.43, "least_direct_gap_at": "Γ", "band_gap_with_spin_orbit_eV": 4.06, "least_direct_gap_with_spin_orbit_eV": 4.26}, "structure": {"cell": {"a": 6.043, "c": 7.843}, "sites": [["Tl", "1a", 0, 0, 0], ["Tl", "2d", "1/3", "2/3", 0.3398], ["Ag", "1b", 0, 0, 0.5], ["Mo", "2d", "1/3", "2/3", 0.7948], ["O", "2d", "1/3", "2/3", 0.0198], ["O", "6i", 0.1743, 0.8257, 0.7161]], "relaxed_in": "r²SCAN", "starting_structure": "a calculated one from the Alexandria database"}, "ground_state": {"method": "r²SCAN", "program": "dft", "energy_above_hull_meV_per_atom": 0, "band_gap_eV": 3.45, "band_gap_with_spin_orbit_eV": 3.28, "magnetic_order": "none"}, "notes_on_the_results": {"on_the_method": {"known_error": "In our tests on 35 oxides of early transition metals to which it gave over 4 eV, HSE06's gap was always wider than the measured one, mostly an edge of absorption, by 1.0 eV on average."}}, "run_times": {"this_property": ["HSE06 single point with band energies (14 atoms, 18 k-points, bands at 3 k-points): 13 s on 16 vCPUs (Intel Xeon).", "HSE06 single point (14 atoms, 18 k-points): 10 s on 16 vCPUs (Intel Xeon).", "HSE06+SOC single point (14 atoms, 18 k-points): 51 s on 16 vCPUs (Intel Xeon).", "Together these used 20 vCPU-minutes."]}}